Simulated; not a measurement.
{"material": "amorphous Si₆₁B₂₆Zr₁₃ oxide", "family": "silicate glasses and oxynitrides", "design": {"base": "Si", "second": "Zr", "second_percent": 13, "third": "B", "third_percent": 26, "fourth": null, "fourth_percent": 0, "nitrogen": 0}, "nominal_atomic_percent": {"B": 9.06, "O": 65.16, "Si": 21.25, "Zr": 4.53}, "method": "The learned potential PET-MAD-S 1.6 cooled 6 melts of about 100 atoms (starting temperature 4100 to 4500 K) at 110 to 120 K/ps, with its pressure corrected to DFT's, to 45% of their starting temperature, and then to 300 K in a few ps. r²SCAN+rVV10 then relaxed each glass's atoms and volume at 0 K. Springs kept the hot anions from pairing. So fast a quench leaves more disorder than a real glass has, and the composition may really crystallise or unmix. VASP then calculated the cells in r²SCAN+rVV10 at one k-point, without spin. A cell counts as relaxed if no force is over 0.15 eV/Å. A learned potential proposes how the ions follow a strain or a field, and directions in which it slides are pinned. That can leave one cell's modulus a fifth too high. The moduli are Voigt's averages, an upper bound. Neighbours are counted within 1.32 times the cation's usual distance to its three nearest anions, and their means are over the cations. The mean bond length averages each kind of bond's median. The formation energy is from the elements' crystals and molecules, whose runs had their own cutoff and k-meshes, with no correction. The electrons' responses are plain r²SCAN's. The spectrum is of independent electrons on a finer mesh, with the empty bands raised by HSE06's shift. Tauc's line is fitted where α is 30,000 to 200,000 per cm, and no gap is given where it ends well below the cells' lowest transitions. The index is at 633 nm, from ε∞ in a finite field, with that spectrum's dispersion.", "check_against_measurements": {"summary": "Against measurements on dense films and bulk glasses of oxides and oxynitrides, this method's mean error, and its root-mean-square error in a change, were: density 1% low and 5% (45 cases); Young's modulus 18% low and 21% (29 cases); index 1% high and 3% (34 cases); dielectric constant κ 3% low and 37% (76 cases); Tauc gap 13% low and 23% (31 cases, and 1 with no value). Over amorphous materials of all sorts, they were 1% high and 2% for 50 bond lengths, and 1% high and 13% for 53 coordination numbers. No formation energy or thermal conductivity was compared.", "properties": {"density": {"bar": "met", "least_change_taken_as_resolved": "12%"}, "Young's modulus": {"bar": "missed, with an error in a change of 21% (23% among films), against a bar of 11% and 64% for predicting no change", "least_change_taken_as_resolved": "26%"}, "refractive index": {"bar": "missed, with an error in a change of 4.1% among films, against a bar of 3.5% and 19% for predicting no change", "least_change_taken_as_resolved": "7%"}, "dielectric constant κ": {"bar": "missed, with an error in a change of 37% (45% among films), against a bar of 15% and 90% for predicting no change", "least_change_taken_as_resolved": "57%"}, "Tauc gap": {"bar": "missed, with an error in a change of 23%, against a bar of 9% and 39% for predicting no change", "least_change_taken_as_resolved": "26%"}, "mean bond length": {"bar": "missed, with an error in a change of 2.7% among films, against a bar of 2% and 22% for predicting no change", "least_change_taken_as_resolved": "4%"}, "mean coordination number": {"bar": "missed, with an error in a change of 13% (15% among films), against a bar of 10% and 69% for predicting no change", "least_change_taken_as_resolved": "17%"}}}, "density_g_per_cm3": {"mean": 2.479, "standard_error": 0.045, "cells": 6}, "youngs_modulus_gpa": {"mean": 51.713, "standard_error": 2.109, "cells": 6}, "refractive_index": {"mean": 1.549, "standard_error": 0.012, "cells": 4}, "static_dielectric_constant": {"mean": 4.801, "standard_error": 0.218, "cells": 4}, "tauc_gap_ev": {"mean": 6.38, "standard_error": 0.085, "cells": 4}, "mean_coordination": {"mean": 3.856, "standard_error": 0.034, "cells": 6}, "mean_bond_length_angstrom": {"mean": 1.635, "standard_error": 0.008, "cells": 6}, "formation_energy_ev_per_atom": {"mean": -2.928, "standard_error": 0.011, "cells": 6}, "reuss_lower_bound_on_youngs_modulus_gpa": 39.686, "neighbours": {"B": {"O": {"number": 2.963, "median_distance_angstrom": 1.365}}, "O": {"B": {"number": 0.411, "median_distance_angstrom": 1.365}, "Si": {"number": 1.306, "median_distance_angstrom": 1.621}, "Zr": {"number": 0.344, "median_distance_angstrom": 2.013}}, "Si": {"O": {"number": 4.0, "median_distance_angstrom": 1.621}}, "Zr": {"O": {"number": 4.963, "median_distance_angstrom": 2.013}}}, "spectrum": {"note": "Near and below the gap it includes the defect states that so fast a quench leaves.", "photon_energy_ev": [5.4, 5.9, 6.4, 6.9, 7.4, 7.9, 8.4, 8.9, 9.4], "epsilon_2": [0.0, 0.0, 0.019, 0.208, 0.68, 1.003, 0.981, 1.039, 1.162]}, "notes_on_the_results": {"remarks": ["HSE06's highest filled and lowest empty levels at Γ, which may be a defect's, lie 6.70, 5.94, 6.31, 6.28 eV apart in the cells. It puts the six levels on each side of the gap 1.24 eV further apart, on average, than r²SCAN does.", "Tauc's line is fitted to the cells' mean r²SCAN spectrum of independent electrons, raised by that much, where α is 30,000 to 200,000 cm⁻¹. α first reaches 10,000 cm⁻¹ at 6.60 eV and 100,000 cm⁻¹ at 7.25 eV.", "The cells' own indices are 1.512, 1.569, 1.553, 1.561, and those cells' mean density is 2.519 g/cm³."]}, "run_times": ["melt and quench on the learned potential PET-MAD-S 1.6 (with VASP's single points, to correct its pressure), 6 runs (98 to 103 atoms): 5,647 to 9,747 s each on 4 vCPUs (AMD EPYC).", "r²SCAN+rVV10 relaxation in VASP, 6 runs (98 to 103 atoms): 274 to 581 s each on 16 vCPUs (AMD EPYC, Intel Xeon).", "r²SCAN response to a field in VASP, 4 runs (98 to 103 atoms): 1,248 to 1,847 s each on 16 vCPUs (AMD EPYC, Intel Xeon).", "r²SCAN response to a field in VASP (again, by damped steps, as the Born charges had missed their sum rule) (103 atoms): 1,932 s on 16 vCPUs (AMD EPYC).", "r²SCAN+rVV10 force constants in VASP, 4 runs (98 to 103 atoms): 442 to 914 s each on 16 vCPUs (AMD EPYC, Intel Xeon).", "r²SCAN+rVV10 elastic constants in VASP, 6 runs (98 to 103 atoms): 762 to 1,129 s each on 16 vCPUs (AMD EPYC, Intel Xeon).", "HSE06 levels in VASP, 4 runs (98 to 103 atoms): 170 to 363 s each on 16 vCPUs (AMD EPYC, Intel Xeon).", "r²SCAN optical spectrum in VASP, 4 runs (98 to 103 atoms): 563 to 616 s each on 16 vCPUs (AMD EPYC, Intel Xeon)."]}